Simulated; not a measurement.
{"guest": "Ru", "face": "CoAl(110)", "about": "Ru in place of Al, from the face inwards. That bears on whether it gathers at the face of a growing film of CoAl, or is buried in it. The face was cut from the crystal with a = 2.84 Å, with Al and Co outermost. It's the face that NiAl and RhAl have lowest in rev-vdW-DF2, and its surface energy is 5% above that of CoAl's own lowest, (210), at the middle of the film's range of chemical potentials. In r²SCAN+rVV10 a thinner clean slab has a lower magnetic state, which isn't used.", "method": "Plane-wave PAW DFT in VASP 6.6.1, with its usual datasets at 450 eV. rev-vdW-DF2 made the structures, from the proposals of the learned potential PET-MAD. RPBE, BEEF-vdW and r²SCAN+rVV10 are single points on those, with all lengths scaled to each one's own lattice. The face is an ideal one, in a small cell with no other defect, and energies are electronic unless they say otherwise. The slab is Al36Co36, 10.1 Å thick with its lowest 24 atoms held, in a cell of 0.68 nm² by 23.5 Å. Its k-mesh is 3×3 for structures and 4×4 shifted for energies, which are extrapolated from a Gaussian smearing of 0.2 eV, and have a dipole correction. The slab's runs have no spin, and each state was tested for a magnet from one start in rev-vdW-DF2. Against rev-vdW-DF2's, lengths are +1.3% in RPBE, +0.7% in BEEF-vdW, -0.7% in r²SCAN+rVV10. The guest is counted from solid Ru, and the atom that it replaces from solid Al, which needn't be in equilibrium with this compound.", "search": "One Al atom was replaced in each of 3 of its planes. At each site, PET-MAD relaxed 32 starts up to 1.5 Å off the site, and DFT the lowest one or two that stayed within 2.4 Å of it and left the other atoms on theirs. Any structure in which whole planes of the film had slid was set aside, even if lower, since these values are for the unfaulted film. The guest may be lower between the atoms, on top of the face, or where a neighbour has filled the site, none of which is sought here, and nor is any barrier.", "known_errors": ["Our check against measurements, mostly quoted ones, had only lone atoms in pure metals, with no halogen and only two on a lattice site. It added the interstitials' zero-point energies. For the deepest H's energy against the enthalpy of solution in the bulk, in 14 cases (H), rev-vdW-DF2 was off by a mean 0.11 eV (24% of their mean size), and by 21% in the changes between them, which met our mark. The first figure is 42% in RPBE, 52% in BEEF-vdW and 23% in r²SCAN+rVV10. For the face's state against the deepest, beside the enthalpy of segregation, in 15 cases (C, S, Si and H), rev-vdW-DF2 was off by a mean 0.29 eV (23% of their mean size), and by 56% in the changes between them, which missed our mark. The first figure is 25% in RPBE, 25% in BEEF-vdW and 30% in r²SCAN+rVV10. Those on a lattice site were off by 0.70 eV (50%) and 0.75 eV (79%), against measurements that we had marked beforehand as weak.", "In random samples, the differences between a case's states and tops moved by a mean 0.01 eV (1% of their mean size) and at most 0.10 eV, in 174 cases, with two more k-points each way in rev-vdW-DF2. Lone atoms' formation energies then moved by a mean 0.01 eV (1% of their mean size) and at most 0.14 eV, in 171 cases. The Bader charges' grid wasn't tested.", "Our DFT code, a second code with its own datasets, differed on the energies between states and tops by a mean 0.02 eV (1% of their mean size) and at most 0.14 eV, in 122 cases, and in r²SCAN+rVV10 by a mean 0.02 eV (1% of their mean size) and at most 0.15 eV, in 122 cases. It didn't repeat the formation energies.", "On lattice sites, a larger slab moved those differences in rev-vdW-DF2 by a mean 0.11 eV (13% of their mean size) and at most 0.53 eV, in 18 cases, and the formation energies by a mean 0.09 eV (5% of their mean size) and at most 0.59 eV, in 20 cases.", "Between the atoms, a larger slab moved those differences in rev-vdW-DF2 by a mean 0.08 eV (4% of their mean size) and at most 0.37 eV, in 9 cases, and the formation energies by a mean 0.05 eV (4% of their mean size) and at most 0.20 eV, in 9 cases.", "With three times the starts, on the same potential, 1 of 119 states and 1 of 15 tops were new or over 0.05 eV lower."], "sites": [{"site_under_the_outermost_atoms_Å": 0.0, "the_guest_lies": "in the site", "formation_energy_eV": {"rev-vdW-DF2": 2.16, "RPBE": 1.97, "BEEF-vdW": 2.05, "r²SCAN+rVV10": 2.31, "range": "0.34 eV, 16% of their mean size", "signs": "agree"}, "energy_over_that_at_4.1_Å_eV": {"rev-vdW-DF2": -0.47, "RPBE": -0.54, "BEEF-vdW": -0.58, "r²SCAN+rVV10": -0.77, "range": "0.30 eV, 51% of their mean size", "signs": "agree"}, "in_rev-vdW-DF2": {"move_off_the_site_Å": 0.1, "height_over_the_clean_face's_outermost_atoms_Å": -0.1, "nearest_neighbours_Å": {"Co": [2.44, 2.44, 2.45, 2.45, 2.48, 2.48], "Al": [2.79, 2.79, 2.86, 2.86]}, "bader_charge_e": -0.46, "largest_move_of_a_film_atom_Å": 0.07, "it_and_its_neighbours_Å": "Ru 0.00 0.00 -0.10; Co -2.35 0.64 -0.20; Co 2.35 -0.64 -0.20; Co 1.43 1.98 -0.20; Co -1.43 -1.98 -0.20; Co -0.47 1.33 -2.13; Co 0.47 -1.33 -2.13; Al -0.93 2.62 0.04; Al 0.93 -2.62 0.04; Al 1.90 0.67 -2.13; Al -1.90 -0.67 -2.13"}}, {"site_under_the_outermost_atoms_Å": 2.1, "the_guest_lies": "in the site", "formation_energy_eV": {"rev-vdW-DF2": 2.2, "RPBE": 2.1, "BEEF-vdW": 2.23, "r²SCAN+rVV10": 2.58, "range": "0.48 eV, 21% of their mean size", "signs": "agree"}, "energy_over_that_at_4.1_Å_eV": {"rev-vdW-DF2": -0.43, "RPBE": -0.41, "BEEF-vdW": -0.4, "r²SCAN+rVV10": -0.5, "range": "0.10 eV, 23% of their mean size", "signs": "agree"}, "in_rev-vdW-DF2": {"move_off_the_site_Å": 0.11, "height_over_the_clean_face's_outermost_atoms_Å": -2.01, "nearest_neighbours_Å": {"Co": [2.38, 2.38, 2.47, 2.47, 2.47, 2.47, 2.56, 2.56], "Al": [2.83, 2.83, 2.85, 2.85, 2.88, 2.88]}, "bader_charge_e": -0.51, "largest_move_of_a_film_atom_Å": 0.09, "it_and_its_neighbours_Å": "Ru 0.00 0.00 -2.01; Co 0.50 -1.41 -0.17; Co -0.50 1.41 -0.17; Co 1.41 2.02 -2.12; Co -1.41 -2.02 -2.12; Co -2.37 0.69 -2.12; Co 2.37 -0.68 -2.12; Co 0.48 -1.35 -4.14; Co -0.48 1.35 -4.14; Al -1.88 -0.66 0.00; Al 1.88 0.66 0.00; Al 0.95 -2.68 -2.13; Al -0.95 2.68 -2.13; Al -1.87 -0.66 -4.10; Al 1.87 0.66 -4.10"}}, {"site_under_the_outermost_atoms_Å": 4.1, "the_guest_lies": "in the site", "formation_energy_eV": {"rev-vdW-DF2": 2.63, "RPBE": 2.51, "BEEF-vdW": 2.63, "r²SCAN+rVV10": 3.08, "range": "0.57 eV, 21% of their mean size", "signs": "agree"}, "in_rev-vdW-DF2": {"move_off_the_site_Å": 0.05, "height_over_the_clean_face's_outermost_atoms_Å": -4.08, "nearest_neighbours_Å": {"Co": [2.45, 2.45, 2.48, 2.48, 2.48, 2.48, 2.51, 2.51], "Al": [2.79, 2.79, 2.82, 2.82, 2.86, 2.86]}, "bader_charge_e": -0.61, "largest_move_of_a_film_atom_Å": 0.06, "it_and_its_neighbours_Å": "Ru 0.00 0.00 -4.08; Co -0.48 1.36 -2.09; Co 0.48 -1.36 -2.09; Co 1.43 2.03 -4.13; Co 2.39 -0.68 -4.13; Co -1.43 -2.03 -4.13; Co -2.39 0.68 -4.13; Co -0.48 1.35 -6.14; Co 0.48 -1.35 -6.14; Al 1.88 0.66 -2.12; Al -1.88 -0.66 -2.12; Al -0.94 2.66 -4.11; Al 0.94 -2.66 -4.11; Al -1.88 -0.66 -6.12; Al 1.88 0.66 -6.12"}}], "doubts": ["Some of these results are doubtful; see the notes after them."], "notes_on_the_results": {"doubts": ["The state at 0.0 Å is 0.04 eV lower with spin in rev-vdW-DF2, with a moment of 3.1 μB. Every method's energy includes that gain, and the structure wasn't relaxed with it.", "The state at 2.1 Å is 0.14 eV lower with spin in rev-vdW-DF2, with a moment of 5.5 μB. Every method's energy includes that gain, and the structure wasn't relaxed with it.", "The state at 4.1 Å is 0.11 eV lower with spin in rev-vdW-DF2, with a moment of 6.1 μB. Every method's energy includes that gain, and the structure wasn't relaxed with it."]}, "run_times": ["rev-vdW-DF2 single points on a crystal at several volumes in VASP, 3 runs (1 to 2 atoms): 338 to 370 s each on 16 vCPUs (AMD EPYC).", "RPBE single points on a crystal at several volumes in VASP, 3 runs (1 to 2 atoms): 19 to 45 s each on 16 vCPUs (AMD EPYC).", "BEEF-vdW single points on a crystal at several volumes in VASP, 3 runs (1 to 2 atoms): 347 to 388 s each on 16 vCPUs (AMD EPYC).", "r²SCAN+rVV10 single points on a crystal at several volumes in VASP, 3 runs (1 to 2 atoms): 83 to 132 s each on 16 vCPUs (AMD EPYC).", "a search with the learned potential PET-MAD, 4 runs (72 atoms): 31 to 67 s each on 16 vCPUs (AMD EPYC, Intel Xeon).", "rev-vdW-DF2 relaxation of a slab in VASP, with the learned potential PET-MAD choosing the steps, 5 runs (72 atoms): 583 to 1,180 s each on 16 vCPUs (AMD EPYC).", "rev-vdW-DF2 single point on a slab in VASP, with Bader's charges by critic2, 4 runs (72 atoms): 556 to 681 s each on 16 vCPUs (AMD EPYC, Intel Xeon).", "RPBE, BEEF-vdW and r²SCAN+rVV10 single points on a slab in VASP, 4 runs (72 atoms): 1,620 to 3,101 s each on 16 vCPUs (AMD EPYC, Intel Xeon).", "rev-vdW-DF2 test for spin in VASP, 4 runs (72 atoms): 4,205 to 14,954 s each on 16 vCPUs (AMD EPYC, Intel Xeon)."]}